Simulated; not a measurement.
{"step": "Al(CH3)2ClI* → Al(CH3)2Cl* + I*", "covered_by": "Cl*, 12 in the cell, or 8.2 a nm²", "face": "θ-CuAl₂(001)", "about": "Part of a network of reactions for the thermal atomic layer deposition of CuAl2 on itself. The slab was cut from the crystal at rev-vdW-DF2's lattice (a = 6.044, c = 4.870 Å), and is 7.1 Å thick, with its lowest 55% of atoms held and Al outermost. In rev-vdW-DF2 it had the lowest surface energy of 29 endings of 9 low-index faces that aren't polar, each in its smallest cell, at chemical potentials midway between those of the film's equilibria with its two neighbouring solids. In rev-vdW-DF2's tests of this slab with Cl, CO and an adatom, a finer k-mesh than the energies' moved an energy of adsorption by up to 0.07 eV (5.8%), a wider cell (where the site was the same) by 0.02 eV (1.8%), and more held layers by 0.10 eV (8.0%), where the percentages are of those energies' mean size. The film is taken to be this form of the crystal, though it may grow in another, or be amorphous.", "method": "Plane-wave PAW DFT in our DFT code. rev-vdW-DF2 made the structures and vibrations, from starts that learned potentials proposed, and r²SCAN+rVV10, optB88-vdW and RPBE are single points on those structures. optB88-vdW is close kin to rev-vdW-DF2, so their agreement shows little. RPBE has no dispersion, so it binds large fragments too weakly, to the slab and to each other. A star marks what is adsorbed. Energies are electronic, with no zero-point energy unless they say so. PET-MAD ran with D3 dispersion. The slab is Al64Cu24, with its lowest 48 atoms held, in a cell of 1.46 nm² by 27.5 Å, with a dipole correction. Its k-mesh is 3×3 for structures and 3×3 for energies, which are extrapolated from a Gaussian smearing of 0.2 eV. Each energy had a search for lower electronic states. rev-vdW-DF2's also tested for a magnet, and the other methods have spin only where it found one. In a bond or a structure the slab's atoms are marked (s) and the layer's (l), and z is from the slab's highest atom under the layer alone. Atoms count as bonded within 1.22 times the sum of their covalent radii plus 0.1 Å, and hollows of different stacking aren't told apart. Wavenumbers are with the slab held still, so by the reduced mass the stretch of a bond to one of its atoms is too low, by up to about half where that atom is much the lighter. The layer is held still too, so the stretch of a heavy atom's bond to one of its light atoms can be several times too low. The layer's copies are spectators, and whatever the equation names is added to them. Every structure has that same count, which stay whole on the slab but are arranged anew, and its energy is taken against the layer alone, as its own search arranged it, which needn't be the lowest way. What is added can squeeze the spectators into the rest of a small cell, which can cost more than on a wide face at this coverage. Only a metal atom that is added, bare or in a complex, may bond to spectators, and not if one of its ligands is their like. Any other bond to one counts as another species, and so as another step. Whether such a layer would form, or last at a process's temperature, isn't tested here. Each reactant and product is at its lowest found, in a cell of its own with the whole layer.", "the_layer_alone_in_rev-vdW-DF2": {"copies_by_their_bonds": {"Cl to 2 Al": 8, "Cl to 1 Al": 4}, "it_rebuilds_the_face": "It moves atoms of the slab by up to about 0.8 Å."}, "search": "The learned potential PET-MAD began 36 scans and 80 guesses with the bonds half made, tried tops in 64 further arrangements of the spectators, and refined the lowest. DFT tried 1 of its lowest paths, and a lower one may exist. Moves between sites, of the spectators too, are taken to be faster than the step.", "known_errors": ["Against 15 barriers of small molecules on Ru, Rh, Ir and NiAl, derived from measurements (three are those of functionals that match molecular beams, one of them RPBE), the mean absolute error was 0.41 eV (46% of the mean size) in rev-vdW-DF2, 0.50 (55%) in r²SCAN+rVV10, 0.35 (39%) in optB88-vdW and 0.16 (18%) in RPBE. On average rev-vdW-DF2 put the 7 from the gas 0.56 eV (77%) too low, the 5 splittings on the surface 0.29 eV (31%) too low and the 3 recombinations 0.28 eV (22%) too high. In rev-vdW-DF2, 29 differences between them of over 0.2 eV (0.87 on average) were 58% off, and 86% had the right sign. So rev-vdW-DF2 missed our pass mark (0.2 eV and 25%, with differences under 50% off and 85% right in sign). RPBE met it. Trends between faces are barely tested. No measured case had a halogen, a precursor or a large ligand, or was on Mo or a silicide.", "In all 26 whole reactions that were checked against tabulated enthalpies (of metal halides, carbonyls and RuO₄), all four methods put the way from the gaseous precursor to the film too far uphill, by a mean 1.6 to 1.9 eV a molecule (47% to 57% of the mean size). Their spread doesn't show this error, and how it's shared among the steps is unknown.", "That check is of clean faces. Among spectators only two values were checked, water's binding among O on Ru and CO's barrier to burning among O on Rh (with 0.44 of a layer, against the measured 0.5), and the mean absolute error was 0.18 eV (20% of the mean size) in rev-vdW-DF2, 0.33 (37%) in r²SCAN+rVV10, 0.18 (21%) in optB88-vdW and 0.27 (30%) in RPBE. These are too few for a pass.", "A lower arrangement may exist. A fragment that is no step's reactant has seldom had such a start.", "Of 161 random states and tops on covered faces, a search twice as long from another seed found one lower by over 0.1 eV for 29 (18%), by 1.12 eV at most, and only a higher one for 25. It found one for 1 of the 2 that had none.", "In 14 random cases with no spin in the narrower cells, VASP's r²SCAN+rVV10 gave the saddles' heights over their two ends within 0.008 eV of this program's on average (1.0% of their mean size), and 0.04 eV at worst."], "outcome": "On the lowest proposed path DFT couldn't converge this step's saddle, so the barrier is only an estimate, which may be too high or too low. The top is no stationary point: DFT relaxed it with its reacting coordinates held where PET-MAD's path was highest, and with springs on any other bond within the adsorbate that was about to part. ", "top_above_the_reactants_eV": {"clean": {"rev-vdW-DF2": 0.07, "r²SCAN+rVV10": -0.02, "optB88-vdW": 0.13, "RPBE": 0.31}}, "top_above_the_products_eV": {"clean": {"rev-vdW-DF2": 0.2, "r²SCAN+rVV10": 0.27, "optB88-vdW": 0.19, "RPBE": 0.32}}, "reaction_energy_eV": {"covered": {"rev-vdW-DF2": 0.05, "r²SCAN+rVV10": 0.14, "optB88-vdW": 0.05, "RPBE": -0.35, "range": "0.49 eV, 332% of their mean size (0.09 eV without RPBE)", "signs": "differ, but only by RPBE's"}, "clean": {"rev-vdW-DF2": -0.13, "r²SCAN+rVV10": -0.29, "optB88-vdW": -0.05, "RPBE": -0.02}}, "in_rev-vdW-DF2": {"apart": {"Al(CH3)2ClI*": "Cl to 1 Al; I to 1 Al", "Al(CH3)2Cl*": "it lies clear of the slab", "I*": "I to 1 Al"}, "at_the_top": {"bonds_to_the_slab_Å": {"I11–Al(s)": [2.76, 2.88]}, "own_bonds_Å": {"Al1–C2": 1.95, "Al1–C6": 1.95, "Al1–Cl10": 2.14}, "bader_charge_e": -0.59, "bader_charges_e": {"Al1": 2.25, "C2": -0.74, "C6": -0.74, "Cl10": -0.82, "I11": -0.6}, "work_function_eV": {"the_layer_alone": 5.41, "with_it": 5.45}, "wavenumbers_cm-1": "47i 19 26 40 54 56 63 75 88 112 149 161 175 183 424 565 581 627 681 699 730 1182 1189 1392 1396 1398 1406 2924 2935 2990 3003 3020 3028", "to_the_nearest_spectators_Å": ["H3–Cl(l) 3.52", "I11–Cl(l) 3.60", "I11–Cl(l) 3.72"], "structure_Å": "Al1 0.00 0.00 4.73; C2 1.89 -0.39 4.43; H3 2.06 -1.42 4.10; H4 2.43 -0.26 5.39; H5 2.36 0.30 3.71; C6 -1.35 -1.28 5.30; H7 -1.50 -1.18 6.39; H8 -2.33 -1.13 4.83; H9 -1.04 -2.32 5.10; Cl10 -0.54 2.07 4.74; I11 -2.60 0.64 2.09; Al(s) -1.51 0.97 -0.42; Al(s) -4.57 0.06 0.08; Cl(l) 4.19 -2.59 1.55; Cl(l) -4.32 -2.51 2.18; Cl(l) -3.88 4.09 1.50"}}, "notes": ["Al(CH3)2Cl* is bound differently on the clean face (Al to 2 Al; Cl to 1 Al), so the two faces' values are of unlike states.", "The two faces' tops are bound in unlike ways, so their difference includes a change of path.", "Where a top lies below the reactants or the products, the barrier is only the rise to the higher of those."], "doubts": ["Some of these results are doubtful; see the notes after them."], "notes_on_the_results": {"doubts": ["Al(CH3)2ClI*, with the layer, moves an atom of the slab by about 1.05 Å, so it doesn't simply lie on the face as that was cut.", "Al(CH3)2Cl*, with the layer, moves an atom of the slab by about 0.99 Å, so it doesn't simply lie on the face as that was cut.", "I*, with the layer, moves an atom of the slab by about 1.0 Å, so it doesn't simply lie on the face as that was cut.", "The top, with the layer, moves an atom of the slab by about 1.05 Å, so it doesn't simply lie on the face as that was cut."]}, "run_times": ["a search for a fragment's layers with the learned potential PET-MAD (108 atoms): 1,717 s on 16 vCPUs (AMD EPYC).", "anneals by molecular dynamics, and relaxations with a learned potential, and not DFT (100 atoms): 121 s on one shared H100.", "relaxations with a learned potential, and not DFT (100 atoms): 1 s on one shared H100.", "rev-vdW-DF2 relaxation of a slab in our DFT code, 5 runs (100 atoms): 139 to 936 s each on 16 vCPUs (AMD EPYC, Intel Xeon).", "rev-vdW-DF2 single point on a slab in our DFT code, with a search for lower electronic states, 4 runs (100 to 111 atoms): 59 to 666 s each on 16 vCPUs (AMD EPYC, Intel Xeon).", "a search for a fragment's poses with the learned potential PET-MAD (99 atoms): 742 s on 16 vCPUs (AMD EPYC).", "a search for a step's saddles with the learned potential PET-MAD, 2 runs (99 to 111 atoms): 1,281 to 2,396 s each on 16 vCPUs (AMD EPYC).", "a search for a fragment's poses among spectators with the learned potential PET-MAD (111 atoms): 757 s on 16 vCPUs (Intel Xeon).", "rev-vdW-DF2 search for a saddle and its ends in our DFT code, with the learned potential PET-MAD choosing the steps (111 atoms): 10,987 s on 16 vCPUs (Intel Xeon).", "r²SCAN+rVV10 single point on a slab in our DFT code, with a search for lower electronic states, 2 runs (100 to 111 atoms): 161 to 292 s each on 16 vCPUs (AMD EPYC, Intel Xeon).", "optB88-vdW single point on a slab in our DFT code, with a search for lower electronic states, 2 runs (100 to 111 atoms): 51 to 390 s each on 16 vCPUs (AMD EPYC, Intel Xeon).", "RPBE single point on a slab in our DFT code, with a search for lower electronic states, 2 runs (100 to 111 atoms): 47 to 98 s each on 16 vCPUs (AMD EPYC, Intel Xeon).", "rev-vdW-DF2 force constants of an adsorbate by finite differences in our DFT code, 2 runs (111 atoms): 1,550 to 2,884 s each on 16 vCPUs (AMD EPYC, Intel Xeon)."]}